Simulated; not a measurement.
{"formula": "LaPdZn3", "space_group": "P6_3/mmc", "property": "electric field gradients and quadrupole couplings", "method": {"name": "r²SCAN", "program": "our DFT code", "known_error": "In our tests on 74 crystals, 83 quadrupole couplings of various elements lay typically 10% from the measured ones, and within 25% four times in five, though small ones can be far off."}, "notes": ["The gradients are for atoms at rest. Vzz is the tensor's principal value of largest size. A coupling is the size of eQVzz/h, for the isotope's tabulated quadrupole moment Q (Stone, IAEA, INDC(NDS)-0833, 2021).", "The gradient at Pd is what is left of large parts that cancel. In our repeats of gradients over 0.3 × 10²¹ V/m² that passed our other checks, our DFT code's and VASP's sizes differed by over a quarter at 3 of 36 sites of Pd and 12 of 55 of Pt."], "caution": "Some of these results are doubtful; see the notes after them.", "structure": {"cell": {"a": 6.36, "c": 5.547}, "sites": [["La", "2c", "1/3", "2/3", 0.25], ["Pd", "2a", 0, 0, 0], ["Zn", "6h", 0.8066, 0.6132, 0.25]], "relaxed_in": "r²SCAN", "starting_structure": "a calculated one from the Alexandria database"}, "values": {"sites": {"La": {"Vzz_1e21_V_per_m2": 0.8, "asymmetry": 0.0, "Vzz_axis": "along c", "isotope": "139La", "quadrupole_coupling_size_MHz": 3.99, "highest_NQR_line_MHz": 0.855}, "Pd": {"Vzz_1e21_V_per_m2": -3.47, "asymmetry": 0.0, "isotope": "105Pd", "quadrupole_coupling_size_MHz": 55.3, "highest_NQR_line_MHz": 16.6}, "Zn": {"Vzz_1e21_V_per_m2": -4.82, "asymmetry": 0.27, "isotope": "67Zn", "quadrupole_coupling_size_MHz": 14.2, "highest_NQR_line_MHz": 4.2}}}, "ground_state": {"method": "r²SCAN", "program": "our DFT code", "energy_above_hull_meV_per_atom": 89, "magnetic_order": "none"}, "notes_on_the_results": {"notes": ["At Pd and Zn, a coarser mesh of k-points may change the gradient by up to a quarter, or by 0.04 × 10²¹ V/m² where it is small."]}, "run_times": {"this_property": ["Our DFT code, r²SCAN single point with electric field gradients (10 atoms, 2,535 k-points): 21 s on 16 vCPUs (Intel Xeon).", "Our DFT code, r²SCAN single point with electric field gradients (10 atoms, 1,200 k-points): 42 s on 4 vCPUs (Intel Xeon).", "Together these used 8.4 vCPU-minutes."]}}